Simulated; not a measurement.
{"formula": "MoSeS", "space_group": "P-3m1", "property": "Seebeck coefficient against doping and temperature", "of": {"carriers": "holes"}, "method": {"name": "Boltzmann equation at a constant relaxation time, on r²SCAN's bands with spin–orbit coupling and without rVV10", "program": "The DFT code and BoltzTraP2 26.3.1", "known_error": "In our tests on 18 doped crystals with gaps under 1 eV in r²SCAN, it missed 76 measured coefficients by 24 μV/K in the median, and nine in ten by under 100. Our checks add no k-points between the lines that a note describes, so a value can occasionally be off by several times what they show, above all where many bands cross near an edge, as in a supercell."}, "notes": ["Each mass is that of one parabolic band with as many holes and the same conductivity or Seebeck coefficient. Those are of the holes alone, and count the undoped crystal's own among them.", "While one sign of carrier conducts, the coefficient depends on how the relaxation time changes with energy, and not on its length. The second set of values has scattering in proportion to the density of states, which in doped crystals missed measurements by more, nearly always falling short, and sometimes had the wrong sign.", "The highest power factor is sought among the dopings of 10¹⁷ to 10²¹ per cm³ that give the coefficient the carriers' own sign, and leave the Fermi level within 0.5 eV of the gap.", "Doping only moves the Fermi level in the static crystal's bands, which is crude at 10²¹ per cm³. Phonon drag and polarons are left out, and whether the crystal can be so doped or so heated isn't calculated."], "caution": "Some of these results are doubtful; see the notes after them.", "structure": {"cell": {"a": 3.241, "c": 12.871}, "sites": [["Mo", "2c", 0, 0, 0.2375], ["Se", "2d", "1/3", "2/3", 0.3688], ["S", "2d", "1/3", "2/3", 0.1193]], "relaxed_in": "r²SCAN+rVV10", "starting_structure": "a calculated one from the Materials Project"}, "values": {"net_doping_per_cm3": [1e+18, 1e+19, 1e+20, 1e+21], "seebeck_coefficient_microvolt_per_K": {"300 K": [500, 304, 128, 18], "600 K": [577, 383, 191, 37], "900 K": [103, 398, 228, 62]}, "seebeck_coefficient_with_scattering_by_density_of_states_microvolt_per_K": {"300 K": [452, 259, 105, 15], "600 K": [554, 358, 176, 28], "900 K": [467, 403, 216, 36]}, "seebeck_coefficient_by_axis_microvolt_per_K": {"a": {"300 K": [508, 312, 134, 18], "600 K": [584, 390, 196, 37], "900 K": [181, 408, 232, 60]}, "c": {"300 K": [446, 248, 48, -79], "600 K": [477, 294, 89, 79], "900 K": [-476, 195, 118, 298]}}, "conductivity_over_relaxation_time_1e18_per_ohm_m_s": {"300 K": [0.027, 0.27, 2.5, 22], "600 K": [0.025, 0.25, 2.4, 22], "900 K": [0.07, 0.25, 2.3, 21]}, "conductivity_over_relaxation_time_by_axis_1e18_per_ohm_m_s": {"a": {"300 K": [0.035, 0.35, 3.5, 33], "600 K": [0.035, 0.35, 3.4, 32], "900 K": [0.093, 0.35, 3.4, 32]}, "c": {"300 K": [0.0098, 0.094, 0.56, 0.059], "600 K": [0.0052, 0.049, 0.34, 0.11], "900 K": [0.025, 0.035, 0.23, 0.36]}}, "undoped_seebeck_coefficient_microvolt_per_K": {"600 K": -179, "900 K": -105}, "undoped_seebeck_coefficient_with_scattering_by_density_of_states_microvolt_per_K": {"600 K": 537, "900 K": 421}, "undoped_seebeck_coefficient_by_axis_microvolt_per_K": {"a": {"600 K": -58, "900 K": -16}, "c": {"600 K": -708, "900 K": -580}}, "undoped_conductivity_over_relaxation_time_1e18_per_ohm_m_s": {"600 K": 0.0023, "900 K": 0.066}, "undoped_conductivity_over_relaxation_time_by_axis_1e18_per_ohm_m_s": {"a": {"600 K": 0.0029, "900 K": 0.084}, "c": {"600 K": 0.0013, "900 K": 0.031}}, "undoped_carriers_of_each_sign_per_cm3": {"600 K": 4.2e+16, "900 K": 1.3e+18}, "fermi_level_below_the_valence_band_top_eV": {"300 K": [-0.09, -0.02, 0.06, 0.4], "600 K": [-0.23, -0.11, 0.03, 0.4], "900 K": [-0.33, -0.2, -0.01, 0.39]}, "conductivity_mass_in_electron_masses": {"300 K": [1.1, 1.1, 1.1, 1.3], "600 K": [1.1, 1.1, 1.2, 1.3], "900 K": [1.2, 1.2, 1.2, 1.3]}, "seebeck_mass_in_electron_masses": {"300 K": [1.1, 1.1, 1.1, 0.59], "600 K": [0.99, 0.98, 0.95, 0.62], "900 K": [0.9, 0.9, 0.88, 0.7]}, "highest_power_factor_over_relaxation_time_1e10_W_per_m_K2_s": {"300 K": 4.1, "600 K": 9.0, "900 K": 14}, "doping_at_that_power_factor_per_cm3": {"300 K": 7e+19, "600 K": 1e+20, "900 K": 2e+20}, "seebeck_coefficient_at_that_power_factor_microvolt_per_K": {"300 K": 149, "600 K": 160, "900 K": 165}, "gap_of_these_bands_eV": 0.87}, "ground_state": {"method": "r²SCAN+rVV10", "program": "dft", "energy_above_hull_meV_per_atom": 16, "magnetic_order": "none"}, "notes_on_the_results": {"notes": ["The undoped crystal's own electrons and holes change the coefficient by 10 μV/K or more up to 10¹⁹ per cm³ at 900 K, and the second set's often at heavier doping and lower temperature too. Those values hang on the gap, and on giving electrons and holes the same relaxation time. r²SCAN usually makes a gap too narrow. HSE06 gives these bands a gap of 1.29 eV.", "The bands have a gap of 0.87 eV, against a gap of 0.87 eV without spin–orbit coupling.", "The sums count the calculated bands' states within 1.2 eV of the band edges, with BoltzTraP2's limit on the Fermi function's argument (fd._FD_XMAX) set to 60. For the second set, our script finds the mean squared velocity at each energy in bins of 0.005 meV, on up to eight randomly shifted k-meshes.", "BoltzTraP2 interpolated the bands from 454 k-points that symmetry leaves distinct, and misses further points near the edges by about 1 meV. The crystal's lattice planes lie up to 12.9 Å apart, so each k-point near a band edge was put on a line of 12 across the zone, at right angles to those planes. As a check, the sums were repeated with lines of half as many, and with a Fourier series that is smoother from one line to the next, each time with other random shifts. That changes the given tables of Seebeck coefficients and conductivities by 4% or less, with a coefficient's size taken as at least 86 μV/K and at most 500.", "The undoped values hang on the gap, and the coefficient above all on the assumption that electrons and holes have the same relaxation time. At 600 and 900 K the two sets disagree even in its sign, so the bands alone don't settle it. At 600 K they hold only for a perfect crystal, since a real one's defects can outnumber so few carriers. At 300 K so few carriers cross the gap that they aren't given.", "The values without an axis are for grains of all orientations side by side. It can conduct under 5% as well along c as it does at best, so the coefficient there is of little use, and a few carriers of the other sign can set it.", "The remaining notes are on the crystal's structure and ground state.", "At its size, the gap in r²SCAN+rVV10 is typically 20 to 40% too narrow, by our tests, and can be under half the real one."]}, "run_times": {"this_property": ["r²SCAN single point, 2 runs (6 atoms): 4 s (98 k-points) and 16 s (432 k-points) on 4 vCPUs.", "r²SCAN single point with band energies, 3 runs (6 atoms, 225 k-points): from 3 s (bands at 21 k-points) to 8 s (bands at 31 k-points) on 4 vCPUs, summing to 19 s.", "r²SCAN+SOC single point with band energies, 4 runs (6 atoms, 225 k-points): from 21 s (bands at 50 k-points) to 51 s (bands at 148 k-points) on 4 vCPUs, summing to 2.3 min.", "BoltzTraP2, band interpolation and Boltzmann transport, 3 runs (6 atoms, 7 bands): from 12 s to 17 s (both of those: 454 irreducible k-points) on 4 vCPUs (Intel Xeon), summing to 42 s.", "Together these used 14 vCPU-minutes."]}}